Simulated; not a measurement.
{"formula": "Cs2RbCdH5", "space_group": "I4/mcm", "property": "phonon spectrum", "method": {"name": "harmonic phonons by finite displacements in r²SCAN", "program": "Our DFT code for the forces and phonopy 4.13 for the interpolation, with our own scripts for the force constants and sums", "known_error": "In our tests of r²SCAN, 11 of 136 crystals with a measured structure had an imaginary mode, and in 7 crystals whose lowest mode was at 20i to 73i cm⁻¹, VASP's lay within 9 cm⁻¹ of it."}, "notes": ["The LO–TO splitting is from Born charges and ε∞ found by perturbation theory in our DFT code with r²SCAN.", "The zone's boundary is listed only where a wave doubles the cell.", "A negative frequency is an imaginary one.", "Wavevectors q are in the reciprocal axes of the conventional cell.", "The remaining notes are on the crystal's structure and ground state.", "The gap in r²SCAN is typically 20 to 30% too narrow, by our tests."], "caution": "Some of these results are doubtful; see the notes after them.", "values": {"has_imaginary_modes": null, "highest_frequency_cm-1": 1422, "optical_frequencies_at_gamma_cm-1": [-11, -11, 28, 28, 39, 41, 41, 51, 53, 54, 58, 59, 59, 60, 74, 74, 75, 75, 76, 90, 95, 215, 227, 228, 228, 274, 274, 310, 413, 479, 494, 494, 530, 542, 542, 550, 558, 584, 584, 610, 612, 681, 681, 1332, 1332, 1333, 1333, 1333, 1338, 1407, 1410], "frequencies_at_zone_boundary_cm-1": {"q = (1/2, 1/2, 0)": [17, 22, 29, 31, 33, 35, 41, 44, 47, 50, 52, 54, 55, 59, 59, 64, 64, 67, 67, 75, 75, 77, 88, 90, 206, 223, 229, 236, 278, 309, 328, 413, 494, 496, 498, 518, 550, 561, 574, 582, 587, 594, 598, 614, 700, 713, 1325, 1334, 1335, 1335, 1351, 1356, 1410, 1417], "q = (1/2, 0, 1/2)": [19, 19, 28, 28, 35, 35, 39, 39, 49, 49, 51, 51, 56, 56, 58, 58, 69, 69, 72, 72, 73, 73, 89, 89, 222, 222, 258, 258, 261, 261, 381, 381, 500, 500, 527, 527, 538, 538, 572, 572, 601, 601, 642, 642, 675, 675, 1328, 1328, 1339, 1339, 1355, 1355, 1413, 1413], "q = (0, 0, 1)": [31, 31, 33, 33, 38, 38, 46, 47, 47, 48, 51, 52, 58, 59, 60, 60, 64, 64, 66, 66, 72, 72, 86, 90, 168, 223, 223, 232, 296, 296, 375, 457, 501, 501, 516, 542, 542, 554, 563, 583, 583, 586, 598, 625, 695, 695, 1325, 1325, 1336, 1348, 1348, 1379, 1410, 1422]}, "dispersion_cm-1": {"(ζ, 0, 0)": {"ζ = 0": [-11, -11, 0, 0, 0, 28, 38, 39, 41, 41, 51, 53, 54, 58, 59, 59, 60, 74, 75, 75, 76, 85, 90, 95, 215, 227, 228, 228, 274, 274, 310, 413, 479, 494, 530, 542, 542, 551, 553, 558, 584, 610, 612, 669, 681, 701, 1332, 1332, 1333, 1333, 1338, 1372, 1407, 1410], "ζ = 1/2*": [19, 26, 29, 32, 34, 36, 40, 41, 42, 43, 50, 54, 58, 58, 58, 60, 66, 68, 71, 71, 73, 79, 87, 91, 205, 227, 252, 253, 268, 269, 342, 414, 486, 513, 529, 531, 535, 536, 569, 574, 595, 611, 637, 644, 660, 694, 1326, 1331, 1337, 1340, 1354, 1357, 1410, 1415], "ζ = 1": [31, 31, 33, 33, 38, 38, 46, 47, 47, 48, 51, 52, 58, 59, 60, 60, 64, 64, 66, 66, 72, 72, 86, 90, 168, 223, 223, 232, 296, 296, 375, 457, 501, 501, 516, 542, 542, 554, 563, 583, 583, 586, 598, 625, 695, 695, 1325, 1325, 1336, 1348, 1348, 1379, 1410, 1422]}, "(ζ, ζ, 0)": {"ζ = 0": [-11, -11, 0, 0, 0, 28, 38, 39, 41, 41, 51, 53, 54, 58, 59, 59, 60, 74, 75, 75, 76, 85, 90, 95, 215, 227, 228, 228, 274, 274, 310, 413, 479, 494, 530, 542, 542, 551, 553, 558, 584, 610, 612, 669, 681, 701, 1332, 1332, 1333, 1333, 1338, 1372, 1407, 1410], "ζ = 1/4*": [7, 13, 18, 25, 29, 34, 38, 42, 43, 44, 52, 53, 56, 57, 57, 60, 66, 69, 72, 75, 77, 80, 88, 93, 222, 224, 235, 244, 270, 276, 321, 414, 483, 495, 517, 519, 551, 553, 568, 583, 591, 604, 605, 638, 687, 705, 1327, 1333, 1334, 1336, 1342, 1367, 1410, 1412], "ζ = 1/2": [17, 22, 29, 31, 33, 35, 41, 44, 47, 50, 52, 54, 55, 59, 59, 64, 64, 67, 67, 75, 75, 77, 88, 90, 206, 223, 229, 236, 278, 309, 328, 413, 494, 496, 498, 518, 550, 561, 574, 582, 587, 594, 598, 614, 700, 713, 1325, 1334, 1335, 1335, 1351, 1356, 1410, 1417]}, "(0, 0, ζ)": {"ζ = 0": [-11, -11, 0, 0, 0, 28, 28, 39, 41, 41, 51, 53, 54, 58, 59, 59, 63, 74, 74, 75, 75, 76, 95, 97, 215, 227, 228, 228, 274, 274, 377, 413, 494, 494, 530, 542, 542, 551, 558, 584, 584, 610, 612, 615, 681, 681, 1332, 1332, 1333, 1333, 1338, 1380, 1407, 1410], "ζ = 1/2*": [17, 17, 25, 25, 34, 34, 34, 42, 42, 44, 48, 52, 55, 57, 57, 64, 65, 71, 71, 71, 71, 74, 92, 94, 209, 223, 226, 226, 285, 285, 391, 418, 497, 497, 522, 542, 542, 556, 558, 584, 584, 597, 603, 622, 688, 688, 1327, 1327, 1337, 1342, 1342, 1380, 1409, 1416], "ζ = 1": [31, 31, 33, 33, 38, 38, 46, 47, 47, 48, 51, 52, 58, 59, 60, 60, 64, 64, 66, 66, 72, 72, 86, 90, 168, 223, 223, 232, 296, 296, 375, 457, 501, 501, 516, 542, 542, 554, 563, 583, 583, 586, 598, 625, 695, 695, 1325, 1325, 1336, 1348, 1348, 1379, 1410, 1422]}}, "density_of_states": {"bin_width_cm-1": 100, "percent_of_modes": [44, 0, 11, 3, 4, 15, 8, 1, 0, 0, 0, 0, 0, 11, 4], "percent_imaginary": 0.1}, "mean_frequency_cm-1": null, "zero_point_energy_meV_per_atom": null, "vibrational_entropy_J_per_K_mol_atoms": null, "isochoric_heat_capacity_J_per_K_mol_atoms": null}, "structure": {"cell": {"a": 8.285, "c": 12.566}, "sites": [["Cs", "8h", 0.1792, 0.6792, 0], ["Rb", "4a", 0, 0, 0.25], ["Cd", "4b", 0, 0.5, 0.25], ["H", "4c", 0, 0, 0], ["H", "16l", 0.1263, 0.6263, 0.336]], "relaxed_in": "r²SCAN", "starting_structure": "a calculated one from the Alexandria database"}, "ground_state": {"method": "r²SCAN", "program": "our DFT code", "energy_above_hull_meV_per_atom": 15, "magnetic_order": "none"}, "notes_on_the_results": {"notes": ["The force constants are from frozen waves at 4 distinct wavevectors, on a superlattice that is at least 16 Å across. One more wave was calculated, where the interpolation was imaginary.", "It isn't settled whether any mode is imaginary. The lowest calculated mode is 11i cm⁻¹ at Γ. That mode's stiffness is within the calculation's noise of zero. It has 44% of its kinetic energy on Cs, 33% on Rb and 22% on Cd.", "The optical frequencies at Γ are without the shift of the longitudinal modes, which takes none above the highest.", "The sums over the modes don't count as values, since they need every mode to be real, which is in doubt. With every imaginary mode taken as a real one of the same size, the sums over the zone give a mean frequency of 416 cm⁻¹, a zero-point energy of 77.4 meV per atom, and at 298 K an entropy of 31.8 and a heat capacity of 17.9 J/(K·mol of atoms). The lowest gap in the spectrum runs from 97 to 168 cm⁻¹.", "The dispersion's lines are in the reciprocal axes of the conventional cell, and run from Γ up to the wave that doubles the primitive cell. A point with * is interpolated, which is least sure for the lowest branches, and can make a real mode imaginary. At ζ = 0 the longitudinal modes have their shift for that direction. Here the interpolation may well make the lowest modes too soft."]}, "run_times": {"this_property": ["Our DFT code, r²SCAN single point (18 atoms, 4×4×4 k-mesh): 16 s on 4 vCPUs (Intel Xeon).", "Our DFT code, r²SCAN single point, 50 runs: from 11 s (18 atoms, 4×4×4 k-mesh) to 6.4 min (144 atoms, 15 k-points) on 16 vCPUs (Intel Xeon), summing to 60 min.", "Our DFT code, r²SCAN DFPT permittivity and Born charges with their ground state (18 atoms, 75 k-points, further k-points of its own for the field's response): 47 s on 16 vCPUs (Intel Xeon).", "phonopy, phonon spectrum and thermal properties from given force constants (18 atoms): 5 s on 4 vCPUs (AMD EPYC).", "phonopy, phonon density of states from given force constants (18 atoms): 3 s on 4 vCPUs (AMD EPYC).", "phonopy, phonon dispersion from given force constants (18 atoms): 2 s on 4 vCPUs (AMD EPYC).", "Together these used 16 vCPU-hours."]}}